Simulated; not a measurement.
{"formula": "PdNpBr6", "space_group": "C2/m", "property": "refractive index and optical absorption", "method": {"name": "r²SCAN+rVV10 by independent particles, moved to HSE06's gap, without excitons, local fields, phonons or spin–orbit coupling", "program": "dft", "known_error": "We have no test on magnets, and in our tests on 54 other crystals with direct gaps over 1.2 eV, it missed the refractive index measured below the gap by 3% on average."}, "notes": ["Spin–orbit coupling, which is left out, splits a partly filled f shell, and may change the gap and this spectrum markedly.", "The onsets share the error of HSE06's gap. We have no test on such magnets, and in our tests on four magnetic dioxides of actinides HSE06 missed the measured gap by 0.3 eV on average.", "The remaining notes are on the crystal's structure and ground state.", "A partly filled 5f shell has several states in r²SCAN, and a calculation can end in one that is up to 0.1 eV per atom above the lowest, with another gap and another ranking of the magnetic orders.", "The ground state's moments on neptunium are the spins alone, without the orbital moments that spin–orbit coupling brings. The real moments on neptunium, and their order, may be quite different, or they may vanish.", "r²SCAN puts the filled 5f levels of neptunium too high and the empty ones too low, so the real gap may be much wider than r²SCAN's, as it was by 1.5 to 2 eV in our tests of three dioxides.", "r²SCAN+rVV10 can choose the wrong magnetic order, or give one to a crystal that really has none."], "caution": "Some of these results are doubtful; see the notes after them.", "structure": {"cell": {"a": 6.981, "b": 11.13, "c": 7.602, "beta": 122.19}, "sites": [["Pd", "2a", 0, 0, 0], ["Np", "2c", 0, 0, 0.5], ["Br", "4i", 0.4527, 0, 0.7295], ["Br", "8j", -0.0114, 0.1648, 0.7753]], "relaxed_in": "r²SCAN+rVV10", "starting_structure": "a calculated one from the Alexandria database"}, "values": {"refractive_index_at_long_wavelengths": 2.2, "electronic_permittivity": 4.82, "refractive_index_at_589_nm": 2.44, "refractive_index_at_589_nm_by_polarisation": {"along b": 2.38, "at 21° from c": 2.45, "at 54° from a": 2.5}, "birefringence_at_long_wavelengths": 0.065, "birefringence_at_589_nm": 0.118, "abbe_number": null, "onset_of_direct_absorption_at_1_per_μm_eV": 2.41, "onset_above_band_gap_eV": 0.22, "onset_of_direct_absorption_at_10_per_μm_eV": 2.63, "direct_absorption_at_589_nm_per_μm": 0, "efficiency_of_an_ideal_solar_cell_0.5_μm_thick_by_direct_absorption_percent": 14.0}, "ground_state": {"method": "r²SCAN+rVV10", "program": "dft", "energy_above_hull_meV_per_atom": 22, "magnetic_order": "antiferromagnetic"}, "notes_on_the_results": {"notes": ["Every transition is moved up by 1.12 eV, which makes the least direct gap 2.19 eV, as in HSE06. That is also its band gap.", "The transition across r²SCAN+rVV10's least direct gap is forbidden or nearly so: its Kane energy 2|p|²/m is under 0.01 eV. The first transition at that point whose mean Kane energy is 1 eV or more lies 2.00 eV higher.", "Some polarisation reaches 1 per μm at 2.34 eV, and at 2.45 eV all of them do, a spread of 0.11 eV. The first polarisation lies along b and the last at 21° from a, 90° apart.", "Up to 9 eV, the mean ε₂, smoothed by 0.1 eV, has 5 peaks, of which the lowest in energy and the most prominent are 4.4 at 2.9 eV, 3.9 at 4.7 eV, 4.4 at 5.7 eV and 2.8 at 7.0 eV.", "The mean index rises by 0.4620 from 656 to 486 nm, for an Abbe number of 3.1, which doesn't count, since the crystal absorbs at or near those wavelengths.", "Sunlight (AM1.5G) offers 10.8 mA/cm² above the band gap of 2.19 eV, of which a film 500 nm thick on a mirror, with no reflection at its front, absorbs 8.1. With only the radiative loss of a perfect absorber with that gap, a film's efficiency would be 14.0%. That is as uncertain as the absorption near the edge.", "The shift exceeds the gap that it corrects, so the strength of the absorption near the edge is uncertain. Where that absorption is strong, the index is uncertain too, even at long wavelengths. In a magnet one shift for all transitions is crude, and those within an ion's own shell, which colour many such crystals, are missing. Local fields would lower the index and the absorption most for light polarised perpendicular to its chains. With Np, spin–orbit coupling could lower the edge by anything from almost nothing to about 1.2 eV, and no value from this spectrum is corrected for that. If p, d or f levels of Np form a band edge, spin–orbit coupling mixes them, which can brighten a weak or forbidden transition, though not one that parity forbids, and can shrink the spread between polarisations. r²SCAN+rVV10 misplaces the f levels of Np, so the transitions from or to them are unreliable."]}, "run_times": {"this_property": ["HSE06 single point with band energies, 2 runs (16 atoms, 18 k-points, bands at 8 k-points, spin-polarised): 12 to 13 min each on 16 vCPUs (Intel Xeon).", "PBEsol+U single point, 2 runs (16 atoms, 9 k-points, spin-polarised): 12 s to 2.4 min each on 4 vCPUs (Intel Xeon).", "PBEsol+U search for the lowest filling of the orbitals (16 atoms, 9 k-points, spin-polarised, light settings): 9.3 min on 4 vCPUs (Intel Xeon).", "r²SCAN+rVV10 single point with independent-particle optics, 2 runs (16 atoms, 96 k-points, spin-polarised): 53 s (1 k-point for the optics, 60 empty bands) and 15 min (121 empty bands, k·p interpolation between the k-points) on 16 vCPUs.", "Together these used 12 vCPU-hours."]}}